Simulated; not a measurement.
{"series": "Core levels of the products of the adsorption of compounds of W on Mo(110), with half a layer of O in threefold hollows (2×1)", "what_changes": "the ligands", "about": "These values are gathered from the members' own records, and the series may have further members that aren't given here. A pair of members is compared in the methods that have both. The methods disagree on it if two put it in opposite orders, each by more than any stated margin, and it's otherwise too close to tell if one is within that margin. Signs are counted likewise. A percentage is null where the mean size is within the margin. Agreement between methods doesn't show that they're right.", "quantities": [{"quantity": "W 4f7/2 binding energy from the Fermi level, in eV", "methods_and_checks": ["Plane-wave PAW DFT in VASP 6.6.1, as the difference of total energies with and without a core hole, corrected on a surface for the hole's periodic images. Each functional takes the same structure, which r²SCAN+rVV10 in our DFT code relaxed, mostly from a learned potential's proposal. Each element's binding energies are tied to one measured line, so the functionals' agreement on their size shows little, and it's their changes between members that test them. The runs have a frozen core, and on our test molecules r²SCAN's 2p shifts of Al, Si, P and S were on average 6 to 7% larger than all-electron PySCF's, by up to 0.6 eV, and some metals' were off by as large a share or more. A small shift whose initial- and final-state parts nearly cancel can be off by a larger one. A member with unlike atoms of an element gives the sort that its note names. Unless the quantity names an element, that atom can be of another element from one member to the next, as the one that binds comes first. Outside metals each face has its own zero, its vacuum level, so a change of binding energy between faces includes that of their potentials, and spectra wouldn't show it as it stands. Members can differ in their site and coverage, and their own records have the known errors."], "members": [{"member": "WCl5", "note": "4f7/2 of W in Cl4W, bonded to 4 Cl, and to 2 O of the surface; its own record has a doubt; its sort is unchecked against measurements", "r²SCAN": 32.74, "RPBE": 32.76, "PBEsol": 32.79}, {"member": "W(CO)6", "note": "4f7/2 of W in C5O5W, bonded to 5 C, and to O of the surface; its sort is unchecked against measurements", "r²SCAN": 31.5, "RPBE": 31.5, "PBEsol": 31.45}], "agreement": {"margin": 0.1, "all methods": {"on_each_member's_sign": {"agree": 2, "disagree": 0}, "on_each_pair's_order": {"agree": 1, "disagree": 0}}, "RPBE against r²SCAN": {"on_each_member's_sign": {"agree": 2, "disagree": 0}, "on_each_pair's_order": {"agree": 1, "disagree": 0}, "mean_difference": 0.01, "mean_absolute_difference_as_percent_of_the_mean_size": 0.0, "mean_absolute_difference_in_changes_between_members_as_percent_of_their_mean_size": 1.6}, "PBEsol against r²SCAN": {"on_each_member's_sign": {"agree": 2, "disagree": 0}, "on_each_pair's_order": {"agree": 1, "disagree": 0}, "mean_difference": 0.0, "mean_absolute_difference_as_percent_of_the_mean_size": 0.2, "mean_absolute_difference_in_changes_between_members_as_percent_of_their_mean_size": 8.1}}}, {"quantity": "shift from the substrate's own line, of a surface atom that the species has changed, in eV", "methods_and_checks": ["Plane-wave PAW DFT in VASP 6.6.1, as the difference of total energies with and without a core hole, corrected on a surface for the hole's periodic images. Each functional takes the same structure, which r²SCAN+rVV10 in our DFT code relaxed, mostly from a learned potential's proposal. Each element's binding energies are tied to one measured line, so the functionals' agreement on their size shows little, and it's their changes between members that test them. The runs have a frozen core, and on our test molecules r²SCAN's 2p shifts of Al, Si, P and S were on average 6 to 7% larger than all-electron PySCF's, by up to 0.6 eV, and some metals' were off by as large a share or more. A small shift whose initial- and final-state parts nearly cancel can be off by a larger one. A member with unlike atoms of an element gives the sort that its note names. Unless the quantity names an element, that atom can be of another element from one member to the next, as the one that binds comes first. Outside metals each face has its own zero, its vacuum level, so a change of binding energy between faces includes that of their potentials, and spectra wouldn't show it as it stands. Members can differ in their site and coverage, and their own records have the known errors."], "members": [{"member": "WCl5", "note": "3d5/2 of surface Mo bonded to O and 10 Mo, and to Cl of the species; its sort is unchecked against measurements", "r²SCAN": 0.2, "RPBE": 0.15, "PBEsol": 0.15}, {"member": "W(CO)6", "note": "3d5/2 of surface Mo bonded to O and 10 Mo, and to C of the species; its sort is unchecked against measurements", "r²SCAN": 0.16, "RPBE": 0.12, "PBEsol": 0.11}], "agreement": {"margin": 0.1, "all methods": {"on_each_member's_sign": {"agree": 2, "disagree": 0}, "on_each_pair's_order": {"agree": 0, "disagree": 0, "too_close_to_tell": 1}}, "RPBE against r²SCAN": {"on_each_member's_sign": {"agree": 2, "disagree": 0}, "on_each_pair's_order": {"agree": 0, "disagree": 0, "too_close_to_tell": 1}, "mean_difference": -0.045, "mean_absolute_difference_as_percent_of_the_mean_size": 25.0, "mean_absolute_difference_in_changes_between_members_as_percent_of_their_mean_size": null}, "PBEsol against r²SCAN": {"on_each_member's_sign": {"agree": 2, "disagree": 0}, "on_each_pair's_order": {"agree": 0, "disagree": 0, "too_close_to_tell": 1}, "mean_difference": -0.05, "mean_absolute_difference_as_percent_of_the_mean_size": 27.8, "mean_absolute_difference_in_changes_between_members_as_percent_of_their_mean_size": null}}}]}